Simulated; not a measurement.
{"formula": "Cd2OS", "space_group": "I-42d", "property": "vacancy", "of": {"defect": "Cd vacancy", "charge": 0}, "method": {"name": "r²SCAN supercell, relaxed in a fixed cell", "program": "dft", "known_error": "In 25 pure metals the vacancy's energy was 0.3 eV from the measured one on average and up to 1.1 eV off, and five vacancies other than O's in compounds with a gap were 0.2 to 1.1 eV too low; no alloy or metallic compound was checked, and of magnetic compounds only two oxides, whose O vacancies were 0.3 and 0.9 eV too high."}, "notes": ["It is in a supercell of 64 atoms that repeats every 11.0 Å.", "In the compound the chemical potential of Cd is at most its element's, and wherever it is lower, the vacancy costs less by as much.", "Only the neutral defect was calculated, though in a crystal with a gap a charged one may cost less.", "The remaining notes are on the crystal's structure and ground state.", "The gap of an oxide of Zn, Cd, In or tetravalent Sn in r²SCAN is often half the real one."], "caution": "Some of these results are doubtful; see the notes after them.", "structure": {"cell": {"a": 5.477, "c": 10.806}, "sites": [["Cd", "8d", 0.1973, 0.25, 0.125], ["O", "4a", 0, 0, 0], ["S", "4b", 0, 0, 0.5]], "relaxed_in": "r²SCAN", "starting_structure": "a calculated one from the Alexandria database"}, "values": {"formation_energy_with_its_atom_put_in_its_element_eV": 3.87, "element_as": "hcp Cd (space group P6_3/mmc)", "change_of_net_moment_muB": 0.0}, "ground_state": {"method": "r²SCAN", "program": "dft", "energy_above_hull_meV_per_atom": 72, "magnetic_order": "none"}, "notes_on_the_results": {"notes": ["With no atom moved, it would take 5.44 eV in a run without spin, and perhaps far less with spin.", "Relaxing moves the nearest atoms: 2 O by 0.31 Å outwards; 2 S by 0.63 Å inwards. The only distance that shortens by 0.4 Å or more, to under 3.6 Å, is S–S, from 3.85 to 2.12 Å.", "The crystal's gap in r²SCAN is 0.65 eV, and the vacancy leaves no level deep in it, and no free electrons or holes.", "A learned potential (PET-OMat) gave DFT its first guess. It also pushed the atoms around this vacancy to look for other minima, and the lowest that it reached in that way led DFT to the form that counts. Such a search can miss a still lower one. Four further starting structures for DFT had a new bond between two of the vacancy's anions. Those gave no clearly lower form. Also relaxed: the same site from a starting structure with bonded anions, 0.53 eV higher (its largest move is O's 1.33 Å, its shortest new contact is O–S at 1.67 Å and its highest filled level lies about 0.4 eV above the valence band); the same site from a starting structure with bonded anions, 0.59 eV higher (its largest move is S's 1.31 Å, its shortest new contact is O–S at 1.67 Å and its highest filled level lies about 0.6 eV above the valence band); the same site from its first guess, 0.91 eV higher (its largest move is O's 0.40 Å); the same site from a starting structure with bonded anions, 2.50 eV higher."]}, "run_times": {"this_property": ["The learned potential PET-OMat, relaxations of a supercell with a vacancy (63 atoms, 1 defect position): 52 s on 16 vCPUs (AMD EPYC).", "r²SCAN relaxation in a fixed cell, 8 runs (16 k-points): from 59 s (63 atoms, 7 steps) to 2.8 min (63 atoms, 8 steps) on 16 vCPUs, summing to 14 min.", "r²SCAN relaxation in a fixed cell, 2 runs (63 atoms, 16 k-points): 6 s (5 steps) and 7 s (7 steps) on one H100 GPU.", "r²SCAN single point, 10 runs (63 atoms): from 32 s (32 k-points) to 4.1 min (16 k-points, spin-polarised) on 16 vCPUs, summing to 23 min.", "r²SCAN single point, 6 runs: from 13 s (8 atoms, 128 k-points) to 9.4 min (63 atoms, 16 k-points, spin-polarised) on 4 vCPUs, summing to 31 min.", "r²SCAN single point, 5 runs (63 atoms, 16 k-points, spin-polarised): 5 to 8 s each on one H100 GPU, summing to 30 s.", "Together these used 12 vCPU-hours and 43 s of an H100.", "Its runs, timed or not, include those on the perfect crystal, but not any shared ones behind its element's energy."]}}